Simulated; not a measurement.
{"formula": "BaB2O4", "space_group": "Imma", "property": "electric field gradients and quadrupole couplings", "method": {"name": "r²SCAN", "program": "dft", "known_error": "In our tests on 74 crystals, 83 quadrupole couplings of various elements lay typically 10% from the measured ones, and within 25% four times in five, though small ones can be far off."}, "notes": ["The gradients are for atoms at rest. Vzz is the tensor's principal value of largest size. A coupling is the size of eQVzz/h, for the isotope's tabulated quadrupole moment Q (Stone, IAEA, INDC(NDS)-0833, 2021). A site's number counts its element's sites in the structure's order.", "The remaining notes are on the crystal's structure and ground state.", "The gap in r²SCAN is typically 20 to 30% too narrow, by our tests."], "structure": {"cell": {"a": 4.722, "b": 10.159, "c": 6.506}, "sites": [["Ba", "4e", 0, 0.25, 0.0349], ["B", "8h", 0, 0.0435, 0.642], ["O", "8g", 0.25, 0.5909, 0.25], ["O", "8h", 0, 0.096, 0.4192]], "relaxed_in": "r²SCAN", "starting_structure": "a calculated one from the Open Quantum Materials Database"}, "values": {"sites": {"Ba": {"Vzz_1e21_V_per_m2": -2.59, "asymmetry": 0.42, "isotope": "137Ba", "quadrupole_coupling_size_MHz": 14.8, "highest_NQR_line_MHz": 7.6}, "B": {"Vzz_1e21_V_per_m2": 0.38, "asymmetry": 0.03, "Vzz_axis": "towards a neighbouring O", "isotope": "11B", "quadrupole_coupling_size_MHz": 0.376, "highest_NQR_line_MHz": 0.188}, "O1": {"Vzz_1e21_V_per_m2": 10.4, "asymmetry": 0.41, "isotope": "17O", "quadrupole_coupling_size_MHz": 6.47, "highest_NQR_line_MHz": 1.88}, "O2": {"Vzz_1e21_V_per_m2": -7.73, "asymmetry": 0.46, "isotope": "17O", "quadrupole_coupling_size_MHz": 4.79, "highest_NQR_line_MHz": 1.38}}}, "ground_state": {"method": "r²SCAN", "program": "dft", "energy_above_hull_meV_per_atom": 35, "magnetic_order": "none"}, "notes_on_the_results": {"notes": ["Among the atoms of B, Vzz lies along 2 different directions.", "By Löwdin's projections, B's p orbital along the axis of Vzz holds 0.57 electrons, and the two across it 0.60 each on average. These counts move charge from anions to cations, so they compare only between sites with like neighbours, and to about 0.03 electron. In our tests an imbalance of under 0.2 electron followed the gradient poorly.", "The remaining notes are on the crystal's structure and ground state.", "The crystal's relaxation began in space group C2/c with 14 atoms in the primitive cell, and ended within 0.03 Å of the higher symmetry of space group Imma.", "The crystal lies 35 meV per atom above another structure of this formula, one from our own calculations in space group P2_1/c.", "Another structure of this formula, a measured one (COD 2015570) in space group R3c, lies 26 meV per atom below the crystal."]}, "run_times": {"this_property": ["r²SCAN single point with electric field gradients (14 atoms, 256 k-points): 12 s on 4 vCPUs (AMD EPYC).", "r²SCAN single point (14 atoms, 256 k-points): 12 s on 4 vCPUs (AMD EPYC).", "Together these used 96 vCPU-seconds."]}}